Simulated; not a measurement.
{"formula": "Sr5Zn3", "space_group": "I4/mcm", "property": "relaxed structure and formation energy", "method": {"name": "r²SCAN", "program": "dft", "known_error": "On alloys and other crystals with few anions or none in our tests, it missed measured formation enthalpies by 0.05 eV per atom and volumes by 1.5% on average. Its competing phases and elements may have used any of our builds. Put on one zero, their energies agreed within 0.13 meV per atom in nine of ten, but about one magnetic run in fifty ended in another state."}, "notes": ["A learned potential took the relaxation's first steps, and DFT finished it. No distortion of lower symmetry was looked for, except any that an order of spins or orbitals brings, so the crystal may be unstable against one.", "The hull is built from a list of measured and predicted phases of these elements, in the same method. Most of those were relaxed by a learned potential and then loosely by DFT, which in a few left the potential's cell as it was.", "The states at the Fermi level are averaged over about 0.1 eV.", "A label such as Sr1 counts that element's sites, in the structure's order.", "The formation energy is relative to fcc Sr (ferromagnetic in r²SCAN, unlike the real metal; the moments lower that metal by about 8 meV per Sr atom) and hcp Zn.", "r²SCAN can give a metal moments that are too large, or that the real one lacks, and can choose the wrong order."], "caution": "Some of these results are doubtful; see the notes after them.", "values": {"formation_energy_eV_per_atom": -0.136, "energy_above_hull_meV_per_atom": 14, "cohesive_energy_eV_per_atom": 1.81, "band_gap_eV": 0.0, "states_at_fermi_level_per_eV_per_atom": 0.75, "unenhanced_sommerfeld_coefficient_mJ_per_K2_per_mol_of_atoms": 1.76, "density_g_per_cm3": 3.66, "volume_Å3_per_atom": 35.99, "magnetic_order": "ferromagnetic", "kind_of_order_is_decided_in_this_method": true, "net_moment_μB_per_formula_unit": 0.33, "dimensions_of_bonding": 3, "is_polar": false, "nearest_neighbours_Å": {"Zn–Zn": 2.46, "Sr–Zn": 3.34}, "neighbours": {"Sr1": "4 Zn at 3.34 Å and 8 Sr at 3.94 Å", "Sr2": "5 Zn (4 at 3.49 and 1 at 3.57 Å) and 8 Sr at 3.91 to 4.26 Å", "Zn1": "8 Sr at 3.49 Å", "Zn2": "1 Zn at 2.46 Å and 8 Sr (2 at 3.34, 4 at 3.49 and 2 at 3.57 Å)"}, "lowest_mixture_of_other_formulas": [{"formula": "SrZn", "space_group": "Pnma", "share_of_atoms": 0.75, "formation_energy_eV_per_atom": -0.201, "structure_is_from": "the Materials Project"}, {"formula": "Sr", "share_of_atoms": 0.25}], "energy_above_that_mixture_meV_per_atom": 14}, "structure": {"cell": {"a": 8.181, "c": 17.209}, "sites": [["Sr", "4c", 0, 0, 0], ["Sr", "16l", 0.177, 0.677, 0.1476], ["Zn", "4a", 0, 0, 0.25], ["Zn", "8h", 0.3936, 0.8936, 0]], "relaxed_in": "r²SCAN", "before_relaxation": {"source": "a calculated one, made by putting other elements into a structure from the Materials Project or the Crystallography Open Database and relaxing it with the learned potential PET-OMat", "space_group": "I4/mcm", "cell": {"a": 8.53, "c": 16.167}, "sites": [["Sr", "4c", 0, 0, 0], ["Sr", "16l", 0.1698, 0.6698, 0.1453], ["Zn", "4a", 0, 0, 0.25], ["Zn", "8h", 0.3888, 0.8888, 0]]}}, "notes_on_the_results": {"notes": ["Another structure of this formula, one from Alexandria in space group P4/mmm, lies 2 meV per atom below the crystal, which counts as a tie, and has nearly the same volume.", "The relaxed crystal is itself among the listed phases, one built by analogy with a form of Sr₅Cd₃."]}, "run_times": {"relaxation_and_ground_state": ["The learned potential PET-MAD, first guess at the structure, which DFT may not use (16 atoms): 18 s on 4 vCPUs (AMD EPYC).", "r²SCAN single point, 12 runs: from 14 s (16 atoms, 75 k-points, light settings) to 3.9 min (32 atoms, 36 k-points, spin-polarised, light settings) on 4 vCPUs, summing to 23 min.", "r²SCAN relaxation, 2 runs (16 atoms, spin-polarised): 4 s (147 k-points, 2 steps) and 5 s (75 k-points, 6 steps) on one H100 GPU.", "r²SCAN relaxation (32 atoms, 72 k-points, spin-polarised, 4 steps): 65 s on 16 vCPUs (AMD EPYC).", "r²SCAN single point (16 atoms, 75 k-points, spin-polarised, light settings): 7.7 min on 4 vCPUs (Intel Xeon Platinum 8259CL).", "r²SCAN single point with band energies (16 atoms, 147 k-points, bands at 61 k-points, spin-polarised): 4 s on one H100 GPU.", "Together these used 2.3 vCPU-hours and 13 s of an H100."]}}